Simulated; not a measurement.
{"formula": "ZnAu2F8", "space_group": "P2_1/c", "property": "point defect", "of": {"defect": "interstitial Au"}, "method": {"name": "HSE06 supercell at one k-point, with the atoms held where r²SCAN left them after a search in PBEsol, and corrected for its size", "program": "VASP 6.6.1, with our DFT code for the band gap and the permittivities, and pydefect 0.10.1 for the correction"}, "notes": ["Charges from +3 to −1 were calculated, in a supercell of 88 atoms whose images lie 11.0 Å apart. There, at one mean-value k-point, away from Γ, VASP relaxed 14 defect structures with PBEsol, and then, with r²SCAN, the best at each charge that the defect held. A relaxation stops, often at its first step in the second functional, once it is predicted to gain under 4 meV more in the first or 8 meV in the second, and that gain is counted. One that runs out of steps may have up to 50 meV left. The size correction (after Kumagai and Oba) uses a static permittivity of 4.1 to 6.7 by axis.", "Only its likeliest places were calculated, so a lower one may have been missed.", "The remaining notes are on the crystal's structure and ground state.", "In our tests on compounds of Rh, Ir, Pd, Pt or Au with oxygen or a halogen, the gap in r²SCAN was typically 30 to 50% narrower than HSE06's, which may itself be too wide."], "caution": "Some of these results are doubtful; see the notes after them.", "values": {"stable_charges": null, "transition_levels": null}, "structure": {"cell": {"a": 5.517, "b": 5.509, "c": 10.777, "beta": 109.73}, "sites": [["Zn", "2a", 0, 0, 0], ["Au", "4e", 0.3673, 0.2057, 0.3367], ["F", "4e", 0.0674, 0.1004, 0.1914], ["F", "4e", 0.1657, 0.2052, 0.4561], ["F", "4e", 0.329, 0.6902, 0.5199], ["F", "4e", 0.4357, 0.7006, 0.2783]], "relaxed_in": "r²SCAN", "starting_structure": "a measured one from the Crystallography Open Database"}, "ground_state": {"method": "r²SCAN", "program": "our DFT code", "energy_above_hull_meV_per_atom": 0, "magnetic_order": "none"}, "notes_on_the_results": {"notes": ["VASP then ran HSE06 on five of the defect's structures and on the perfect cell, with the atoms held. Those are the states that were stable in r²SCAN or might become so, with any other spin that lay lowest in PBEsol but that neither of the two could hold, and the hybrid hasn't tested any other charge. The valence-band top is the perfect cell's highest level, moved by r²SCAN's step from its k-point to the true top, and the gap of 3.9 eV is HSE06's by our DFT code. These values leave out spin–orbit coupling, which narrows the ground state's gap by 0.09 eV.", "Its levels in HSE06 aren't settled, since not every run finished soundly.", "Counting from the valence-band top, the study from r²SCAN's energies, in the same gap, has (+2/+1) at 0.77 eV; (+1/0) at 2.72 eV; (0/−1) at 3.20 eV.", "These further numbers aren't settled. By HSE06's own states, at +2, +1 and −1, (+2/+1) lies 0.70 eV above the valence-band top, and (+1/−1) lies 0.72 eV below the conduction-band bottom.", "The remaining notes are on the crystal's structure and ground state.", "Learned potentials relaxed some other structures of this formula and put them higher, and DFT didn't calculate them, so one may still be lower."], "on_the_method": {"known_error": "This sort of defect wasn't checked systematically, but donors' levels deeper than 0.1 eV were 0.3 eV from measured ones on average, and anion vacancies' 0.5 eV."}}, "run_times": {"this_property": ["Our DFT code, r²SCAN single point (22 atoms, 36 k-points): 16 s on 4 vCPUs (AMD EPYC).", "Our DFT code, HSE06 single point with band energies (22 atoms, 32 k-points, bands at 1 k-point): 2.0 min on 16 vCPUs (AMD EPYC).", "Our DFT code, r²SCAN single point with band energies (22 atoms, 72 k-points, bands at 4 k-points): 27 s on 4 vCPUs (AMD EPYC).", "Our DFT code, r²SCAN DFPT Γ-point phonons, permittivity and Born charges with their ground state (22 atoms, 48 k-points, further k-points of its own for the field's response): 1.8 min on 16 vCPUs (AMD EPYC).", "pydefect, finite-size charge corrections, 20 runs: 2 to 4 s each on 4 vCPUs, summing to 52 s.", "Its runs, timed or not, include those on the perfect crystal, and the semilocal search for the defect's structures."]}}